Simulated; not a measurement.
{"material": "amorphous SiO₂/largely crystalline HfO₂ with an oxide layer of Gd, at 10.9×10¹⁴ cations/cm²", "family": "thinner and thicker dipole layers between amorphous silica and largely crystalline hafnia", "design": {"dopant": "Gd", "codopant": null, "share": 50, "cations": 12}, "added_cations_1e14_per_cm2": {"Gd": 10.88}, "method": "Learned potentials made this structure. NEP89 quenched the two films, and PET-MAD relaxed them, and then, with every mass set to 25 u, melted the middle of the stack at 5000 K, held it at 3200 K for 4.5 ps, cooled it to 1400 K in 9 ps and then to 100 K, and relaxed it. r²SCAN in VASP at 420 eV (PAW, Γ point, dipole correction) then relaxed it for up to 12 steps, towards 0.12 eV/Å. Atoms tagged 0 stayed where the potentials put them, and those tagged 2 moved as one body. A threshold shift is the vacuum step of a blank, which is the same stack with a layer of HfO₂, less this stack's. The learned potential is poor for open 4f shells, so it melted Y in place of Gd, and only the DFT relaxation tells the two apart. There Gd is trivalent, with its 4f electrons held in the core, so their levels are left out of the gap. Our DFT code has no PAW file of Eu, Gd or Yb with 4f in the core, so VASP calculated these cells. The undoped ones are our DFT code's. The blank's layer has as many cations as this one. What HSE06 adds to the blank is taken from a blank with eight. No cell was tested for whether bonds still join the silica to the hafnia.", "check_against_measurements": "At this dose the method failed its check. With La, Al and Y, mean shifts from the blank were 0.37 V off, where predicting no shift gives 0.29, though the three came out in the measured order. From the stack with no layer, which wasn't the check's zero, they were 0.20 V off. The measured values were interpolated or scaled from other doses, and the other elements and quantities are unchecked at this one. Measured with Gd alone, in other stacks: about −0.35 V from a cap of unknown dose, though +0.11 V without the gate's silicon overlayer (Caraveo-Frescas et al., Applied Physics Letters, 2012).", "limits": "There is no silicon channel, gate metal or fixed charge, and the layer was put at the interface by hand. The potentials have no explicit long-range electrostatics. PET-MAD's energies favour large dipoles more than r²SCAN's do, so it probably exaggerates differences between layers. The slab's free faces can set its gap. The melt's height is fixed by an assumed volume for each oxide, which the added thickness mostly repeats.", "note": "This is one small glass. Its step scatters from glass to glass by 0.6 to 1.2 V, depending on the layer, so only the mean of many is a prediction. A state's shares are of its weight inside VASP's PAW spheres, and another division would give other shares.", "zero_of_the_shifts": "The blank only adds HfO₂ to HfO₂, which should shift nothing, yet its vacuum step lies 0.41 ± 0.05 V from that of the stack with no layer, for an unknown cause. So the zero of these shifts is unsure by about that much, and those from the blank were mostly more negative than the measured ones.", "threshold_shift_of_all_cells_V": {"mean": -0.701, "standard_error": 0.078, "cells": 128, "mean_from_the_stack_with_no_layer": -0.291}, "r2SCAN": {"vacuum_step_hafnia_less_silica_eV": 0.723, "slab_gap_eV": 3.179, "highest_filled_state_shares": {"O": 0.95, "Si": 0.0, "Hf": 0.05, "Gd": 0.0}, "lowest_empty_state_shares": {"O": 0.39, "Si": 0.15, "Hf": 0.07, "Gd": 0.39}, "threshold_shift_V": -2.597, "largest_force_left_eV_per_angstrom": 0.177, "dopants": {"Gd": {"effective_coordination_number": 5.19, "oxygen_bond_angstrom": 2.268, "share_of_its_oxygens_on_Si": 0.33, "share_of_its_oxygens_on_Hf": 0.69}}, "Si_O_Si_bridges": 42, "oxygens_on_one_Si": 12, "O_O_bonds": 0}, "structure_from_the_learned_potentials": {"cell_angstrom": [10.5, 10.5, 31.0], "elements": "O O O O Si O O Si O Si O Si O O O O O Si Si O O Si Si Si O Si O O O Si O O O Si Si O O O Si O Si O O Si O Si O O Si O O O O O Si O O O O O O Si O Si Si O O O Si O O Si O O Hf O O O O O Hf O Hf Hf O O O Hf Hf O Hf Hf O O Hf Hf O O O O O O O O O Hf O O Hf Hf O O O O O O O Hf O O O Hf Hf Hf O Hf Hf O O O Hf O O O Hf O O O Hf O Hf O Hf O O O Gd O O Gd O Gd O O O Gd O O O Gd O Gd Gd Gd O Gd O O O O O Gd Gd Gd", "tags": "111010101100111010101010011111110101000001110000000000011001110011110001112212122212112122222111111122121221212212112121112111222212211221112122111111111111111111111111111111", "positions_angstrom": [[4.517, 6.914, 10.457], [7.635, 8.438, 9.678], [9.795, 1.95, 12.275], [5.884, 2.443, 5.749], [10.056, 2.481, 10.758], [0.564, 1.267, 5.664], [7.993, 5.023, 12.091], [8.22, 1.629, 8.549], [8.716, 6.174, 9.868], [3.819, 5.503, 10.781], [4.979, 0.571, 7.514], [3.121, 4.092, 7.931], [7.47, 2.526, 13.254], [0.178, 8.814, 10.024], [5.887, 7.295, 13.421], [8.508, 2.124, 5.509], [1.37, 9.687, 13.403], [9.2, 8.319, 6.126], [1.308, 8.026, 9.237], [8.0, 7.351, 5.52], [5.493, 0.817, 10.167], [5.835, 0.018, 8.767], [8.806, 6.306, 11.503], [1.862, 1.843, 9.026], [3.276, 1.653, 5.88], [4.185, 7.952, 9.249], [8.611, 2.009, 10.077], [3.524, 4.787, 9.368], [6.351, 4.781, 14.057], [5.239, 5.828, 13.472], [0.137, 3.979, 10.605], [1.138, 6.383, 9.546], [7.012, 6.582, 7.797], [0.864, 5.45, 10.841], [3.934, 6.487, 6.418], [2.767, 8.539, 9.731], [9.583, 1.3, 7.745], [5.411, 6.386, 5.724], [4.66, 1.943, 6.698], [0.157, 7.94, 5.476], [6.974, 6.236, 6.196], [3.721, 10.442, 14.46], [3.139, 1.958, 10.028], [7.738, 4.179, 13.472], [1.915, 0.639, 7.934], [9.534, 1.0, 6.142], [1.792, 3.168, 8.063], [2.84, 7.321, 5.559], [8.152, 7.243, 8.757], [7.395, 0.229, 8.361], [2.162, 9.77, 5.673], [4.149, 7.168, 7.86], [7.429, 4.682, 5.877], [3.195, 5.057, 6.643], [1.643, 8.293, 6.056], [3.331, 0.073, 11.836], [4.775, 5.045, 12.041], [9.048, 9.944, 5.875], [7.467, 2.858, 7.791], [10.385, 6.164, 11.896], [9.269, 0.987, 14.652], [8.608, 1.326, 13.234], [4.41, 3.12, 7.788], [1.981, 0.748, 6.289], [4.186, 1.251, 11.101], [0.615, 1.534, 10.02], [5.315, 9.045, 9.04], [4.667, 2.18, 12.334], [7.337, 3.072, 6.182], [9.196, 7.953, 7.729], [1.437, 8.235, 7.653], [2.563, 0.252, 13.308], [2.185, 7.417, 20.082], [0.422, 8.749, 21.89], [2.226, 0.619, 25.095], [0.474, 7.018, 25.52], [6.368, 9.72, 15.154], [2.23, 9.866, 23.511], [6.543, 7.649, 18.986], [5.727, 9.873, 23.508], [9.225, 0.621, 25.093], [5.726, 7.346, 23.709], [9.218, 9.563, 21.285], [5.726, 0.623, 25.092], [2.209, 4.856, 17.488], [0.69, 6.567, 15.193], [5.726, 2.096, 23.702], [4.206, 0.768, 19.31], [7.477, 8.46, 23.991], [7.477, 4.578, 25.465], [5.726, 5.873, 25.096], [0.478, 3.206, 23.993], [3.978, 4.577, 25.468], [7.393, 3.349, 21.783], [7.331, 8.608, 13.764], [9.24, 2.878, 21.134], [2.256, 8.176, 16.396], [3.451, 2.69, 19.081], [3.038, 1.007, 21.06], [9.003, 4.312, 14.432], [0.476, 4.576, 25.465], [9.227, 7.341, 23.699], [9.061, 0.979, 20.97], [7.479, 7.02, 25.518], [7.477, 8.55, 21.674], [7.477, 3.21, 23.991], [2.226, 7.339, 23.705], [4.325, 0.57, 17.29], [3.975, 8.458, 23.995], [0.419, 4.574, 18.622], [7.477, 9.828, 25.466], [0.475, 9.825, 25.462], [5.82, 1.669, 20.047], [2.226, 2.089, 23.704], [3.942, 7.912, 21.94], [4.834, 6.078, 20.296], [3.974, 7.019, 25.523], [5.689, 3.47, 20.724], [9.228, 2.092, 23.704], [9.895, 3.942, 16.911], [3.897, 3.735, 21.68], [3.038, 6.073, 21.216], [3.976, 3.209, 23.993], [5.806, 6.076, 18.122], [2.029, 10.198, 18.975], [0.307, 0.735, 18.323], [2.226, 5.869, 25.097], [5.726, 4.624, 23.51], [3.976, 1.769, 25.519], [3.978, 9.827, 25.469], [2.232, 2.809, 20.797], [7.475, 1.77, 25.517], [9.224, 9.869, 23.508], [10.321, 9.729, 16.86], [5.722, 8.017, 20.782], [9.227, 4.618, 23.507], [0.476, 1.767, 25.523], [0.727, 2.474, 19.369], [2.503, 6.026, 15.893], [10.309, 6.386, 18.039], [9.226, 5.872, 25.091], [8.901, 1.335, 18.005], [0.477, 8.455, 23.991], [2.229, 4.618, 23.512], [8.408, 7.766, 12.121], [3.846, 5.787, 14.283], [9.235, 5.951, 16.075], [1.758, 4.83, 20.265], [8.7, 8.114, 15.035], [8.185, 0.044, 16.481], [9.1, 4.029, 19.524], [4.213, 9.169, 16.237], [9.972, 9.47, 19.44], [6.076, 4.171, 18.904], [7.301, 5.464, 16.969], [0.224, 2.776, 15.137], [7.011, 1.854, 16.151], [1.962, 1.777, 13.516], [7.929, 10.433, 12.684], [5.574, 1.433, 14.564], [1.218, 1.659, 16.716], [8.926, 9.582, 10.738], [0.496, 8.735, 15.05], [7.785, 3.264, 17.686], [1.873, 4.135, 15.043], [3.074, 2.744, 16.92], [4.452, 6.804, 16.851], [2.342, 5.242, 11.548], [4.323, 2.95, 15.173], [0.535, 3.051, 21.927], [4.666, 9.441, 19.991], [3.213, 3.595, 13.432], [2.417, 9.418, 21.199], [0.987, 8.2, 18.422]]}, "structure_after_r2SCAN": {"cell_angstrom": [10.5, 10.5, 31.0], "elements": "O O O O Si O O Si O Si O Si O O O O O Si Si O O Si Si Si O Si O O O Si O O O Si Si O O O Si O Si O O Si O Si O O Si O O O O O Si O O O O O O Si O Si Si O O O Si O O Si O O Hf O O O O O Hf O Hf Hf O O O Hf Hf O Hf Hf O O Hf Hf O O O O O O O O O Hf O O Hf Hf O O O O O O O Hf O O O Hf Hf Hf O Hf Hf O O O Hf O O O Hf O O O Hf O Hf O Hf O O O Gd O O Gd O Gd O O O Gd O O O Gd O Gd Gd Gd O Gd O O O O O Gd Gd Gd", "tags": "111010101100111010101010011111110101000001110000000000011001110011110001112212122212112122222111111122121221212212112121112111222212211221112122111111111111111111111111111111", "positions_angstrom": [[4.55, 6.914, 10.434], [7.632, 8.44, 9.673], [9.758, 1.894, 12.256], [5.884, 2.443, 5.749], [10.059, 2.465, 10.765], [0.564, 1.267, 5.664], [7.982, 4.983, 12.016], [8.22, 1.629, 8.549], [8.73, 6.165, 9.841], [3.844, 5.507, 10.754], [4.979, 0.571, 7.514], [3.121, 4.092, 7.931], [7.431, 2.478, 13.193], [0.176, 8.759, 9.997], [5.968, 7.246, 13.314], [8.508, 2.124, 5.509], [1.256, 9.751, 13.092], [9.2, 8.319, 6.126], [1.317, 7.987, 9.233], [8.0, 7.351, 5.52], [5.519, 0.841, 10.14], [5.835, 0.018, 8.767], [8.801, 6.289, 11.484], [1.862, 1.843, 9.026], [3.276, 1.653, 5.88], [4.192, 7.955, 9.25], [8.614, 2.046, 10.057], [3.53, 4.796, 9.345], [6.326, 4.711, 13.982], [5.278, 5.813, 13.392], [0.182, 3.95, 10.632], [1.146, 6.344, 9.51], [7.012, 6.582, 7.797], [0.881, 5.437, 10.832], [3.934, 6.487, 6.418], [2.767, 8.515, 9.73], [9.583, 1.3, 7.745], [5.411, 6.386, 5.724], [4.66, 1.943, 6.698], [0.157, 7.94, 5.476], [6.974, 6.236, 6.196], [3.532, 10.394, 14.451], [3.147, 1.954, 10.013], [7.707, 4.119, 13.386], [1.915, 0.639, 7.934], [9.534, 1.0, 6.142], [1.792, 3.168, 8.063], [2.84, 7.321, 5.559], [8.152, 7.243, 8.757], [7.395, 0.229, 8.361], [2.162, 9.77, 5.673], [4.149, 7.168, 7.86], [7.429, 4.682, 5.877], [3.195, 5.057, 6.643], [1.643, 8.293, 6.056], [3.427, 0.038, 11.791], [4.827, 5.021, 11.959], [9.048, 9.944, 5.875], [7.467, 2.858, 7.791], [10.384, 6.146, 11.868], [9.242, 0.897, 14.603], [8.554, 1.274, 13.218], [4.41, 3.12, 7.788], [1.981, 0.748, 6.289], [4.221, 1.261, 11.082], [0.608, 1.524, 10.001], [5.308, 9.052, 9.03], [4.706, 2.18, 12.303], [7.337, 3.072, 6.182], [9.196, 7.953, 7.729], [1.437, 8.235, 7.653], [2.516, 0.245, 13.18], [2.168, 7.511, 19.937], [0.408, 9.052, 21.572], [2.232, 1.019, 24.792], [0.479, 7.418, 25.216], [6.286, 9.668, 15.119], [2.235, 10.266, 23.207], [6.602, 7.784, 18.747], [5.732, 10.273, 23.204], [9.231, 1.02, 24.79], [5.732, 7.746, 23.405], [9.195, 9.808, 20.999], [5.732, 1.023, 24.788], [2.277, 5.035, 17.36], [0.782, 6.649, 14.928], [5.732, 2.496, 23.398], [4.564, 1.022, 19.234], [7.483, 8.86, 23.688], [7.482, 4.977, 25.161], [5.731, 6.272, 24.793], [0.483, 3.605, 23.69], [3.983, 4.977, 25.164], [7.346, 3.683, 21.532], [7.294, 8.625, 13.763], [9.193, 3.083, 21.051], [2.207, 8.192, 16.342], [3.891, 3.013, 19.09], [3.222, 1.19, 20.762], [8.994, 4.237, 14.312], [0.482, 4.975, 25.161], [9.232, 7.741, 23.395], [9.314, 1.226, 20.652], [7.485, 7.42, 25.215], [7.448, 8.838, 21.42], [7.483, 3.61, 23.687], [2.232, 7.738, 23.402], [4.324, 0.796, 17.24], [3.981, 8.858, 23.692], [0.509, 4.654, 18.453], [7.482, 10.228, 25.163], [0.48, 10.225, 25.158], [6.183, 1.92, 19.812], [2.232, 2.488, 23.4], [4.006, 8.098, 21.659], [4.893, 6.171, 20.109], [3.98, 7.418, 25.22], [5.652, 3.751, 20.42], [9.233, 2.491, 23.4], [10.024, 3.961, 16.751], [3.906, 3.977, 21.512], [3.072, 6.205, 21.067], [3.981, 3.609, 23.689], [5.901, 6.212, 17.869], [1.891, 10.209, 18.833], [0.406, 0.845, 18.088], [2.231, 6.269, 24.793], [5.731, 5.024, 23.206], [3.981, 2.168, 25.216], [3.983, 10.227, 25.165], [2.326, 2.98, 20.623], [7.481, 2.17, 25.213], [9.229, 10.269, 23.205], [10.392, 9.829, 16.699], [5.764, 8.134, 20.549], [9.233, 5.018, 23.204], [0.482, 2.167, 25.219], [1.214, 2.626, 18.892], [2.547, 6.132, 15.747], [10.265, 6.395, 17.83], [9.232, 6.271, 24.787], [9.025, 1.448, 17.818], [0.483, 8.855, 23.687], [2.234, 5.017, 23.208], [8.416, 7.744, 12.11], [3.869, 5.83, 14.16], [9.342, 5.961, 15.846], [1.874, 4.951, 20.051], [8.72, 8.197, 14.972], [8.208, -0.057, 16.552], [9.278, 4.048, 19.359], [4.14, 9.259, 16.337], [9.677, 9.551, 19.114], [6.262, 4.406, 18.684], [7.338, 5.604, 16.681], [0.271, 2.727, 14.955], [7.018, 1.805, 16.116], [1.96, 1.794, 13.333], [7.838, 10.404, 12.663], [5.524, 1.406, 14.607], [1.329, 1.59, 16.457], [8.957, 9.578, 10.776], [0.531, 8.829, 14.882], [7.88, 3.323, 17.522], [1.878, 4.188, 14.974], [3.052, 2.874, 16.942], [4.477, 6.901, 16.654], [2.37, 5.27, 11.517], [4.295, 3.0, 15.153], [0.569, 3.31, 21.615], [4.799, 9.592, 19.671], [3.233, 3.621, 13.367], [2.463, 9.588, 20.921], [0.821, 8.245, 18.332]]}, "run_times": ["melt and quench of 2 cells with the learned potential PET-MAD, 64 runs (174 atoms): 2,160 to 6,438 s each on 4 vCPUs (AMD EPYC, Intel Xeon).", "r²SCAN relaxation in VASP, 128 runs (174 atoms): 1,332 to 7,507 s each on 16 vCPUs (AMD EPYC, Intel Xeon).", "HSE06 single point in VASP, 4 runs (174 atoms): 1,498 to 1,744 s each on 16 vCPUs (AMD EPYC)."]}